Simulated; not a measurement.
{"formula": "C2H5KN3O4PS", "space_group": "P-1", "property": "vacancy", "of": {"defect": "H vacancy", "site": ["H", "2i", 0.4568, 0.9093, 0.8811], "charge": 0}, "method": {"name": "r²SCAN+rVV10 supercell, relaxed in a fixed cell", "program": "dft", "known_error": "In 25 pure metals the vacancy's energy was 0.3 eV from the measured one on average and up to 1.1 eV off, and five vacancies other than O's in compounds with a gap were 0.2 to 1.1 eV too low; no alloy or metallic compound was checked, and of magnetic compounds only two oxides, whose O vacancies were 0.3 and 0.9 eV too high."}, "notes": ["It is in a supercell of 102 atoms that repeats every 10.0 Å.", "In the compound the chemical potential of H is at most its element's, and wherever it is lower, the vacancy costs less by as much.", "Only the neutral defect was calculated, though in a crystal with a gap a charged one may cost less.", "An element's sites are numbered in the order in which the structure lists them.", "The remaining notes are on the crystal's structure and ground state.", "The gap in r²SCAN+rVV10 is typically 20 to 30% too narrow, by our tests."], "values": {"formation_energy_with_its_atom_put_in_its_element_eV": 2.68, "the_same_with_no_atom_moved_eV": 3.26, "element_as": "H₂ molecules", "change_of_net_moment_muB": 1.0}, "structure": {"cell": {"a": 5.978, "b": 6.793, "c": 10.458, "alpha": 87.25, "beta": 78, "gamma": 77.06}, "sites": [["K", "2i", 0.0198, 0.1759, 0.1774], ["C", "2i", 0.2878, 0.498, 0.3558], ["C", "2i", 0.3309, 0.7847, 0.4787], ["P", "2i", 0.4289, 0.2651, 0.769], ["O", "2i", 0.19, 0.355, 0.3599], ["O", "2i", 0.259, 0.8829, 0.5814], ["O", "2i", 0.3878, 0.7945, 0.9157], ["O", "2i", 0.4078, 0.8861, 0.1632], ["N", "2i", 0.2163, 0.6408, 0.4538], ["N", "2i", 0.4698, 0.5202, 0.2588], ["N", "2i", 0.4767, 0.1942, 0.6109], ["H", "2i", 0.067, 0.6329, 0.5226], ["H", "2i", 0.3845, 0.8009, 0.0094], ["H", "2i", 0.3932, 0.0842, 0.5918], ["H", "2i", 0.4568, 0.9093, 0.8811], ["H", "2i", 0.4846, 0.5895, 0.8133], ["S", "2i", 0.0966, 0.3173, 0.8498]], "relaxed_in": "r²SCAN+rVV10", "starting_structure": "a calculated one from the Materials Project"}, "ground_state": {"method": "r²SCAN+rVV10", "program": "dft", "energy_above_hull_meV_per_atom": 83, "magnetic_order": "none"}, "notes_on_the_results": {"notes": ["Of the sites that DFT relaxed, the cheapest is H4.", "Relaxing moves the nearest atom, O, by 0.12 Å inwards. The distances that shorten by 0.4 Å or more, to under 3.6 Å, are 1 H–O from 1.72 to 0.98 Å, 1 K–O from 3.52 to 2.93 Å, 1 H–K from 3.68 to 3.02 Å, 1 H–K from 3.72 to 3.15 Å, 1 O–S from 3.62 to 3.16 Å, 1 H–H from 2.45 to 1.59 Å and 1 more, which may include new bonds. One further H atom moves by 0.8 Å.", "The crystal's gap in r²SCAN+rVV10 is 4.24 eV, and the vacancy leaves 1.0 empty states about 0.1 eV above the valence band.", "A learned potential (PET-OMat) gave DFT its first guesses, and found no other low minimum by pushing the atoms around this vacancy. From the undistorted crystal, DFT reached the same energy. Also relaxed: H5 from a pushed guess, at the same energy (its largest move is H's 1.69 Å and its shortest new contact is H–N at 1.85 Å); H2, 0.06 eV higher (its largest move is H's 0.69 Å and its shortest new contact is H–O at 0.98 Å); H5 from its first guess, 0.06 eV higher (its largest move is H's 1.68 Å and its shortest new contact is H–N at 1.82 Å); H3, 0.08 eV higher; H5 from the undistorted crystal, 0.11 eV higher; H1, 0.40 eV higher."]}, "run_times": {"this_property": ["The learned potential PET-OMat, relaxations of a supercell with a vacancy (101 atoms, 5 defect positions): 5.5 min on 16 vCPUs (Intel Xeon).", "r²SCAN+rVV10 relaxation in a fixed cell, 23 runs (8 k-points): from 39 s (102 atoms, 7 steps) to 5.7 min (101 atoms, spin-polarised, 10 steps) on 16 vCPUs, summing to 43 min.", "r²SCAN+rVV10 single point, 35 runs: from 14 s (34 atoms, 24 k-points) to 2.6 min (101 atoms, 8 k-points, spin-polarised) on 16 vCPUs, summing to 39 min.", "Together these used 23 vCPU-hours.", "Its runs, timed or not, include those on the perfect crystal, but not any shared ones behind its element's energy."]}}